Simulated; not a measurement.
{"formula": "Fe3Ir", "space_group": "P6_3/mmc", "property": "magnetocrystalline anisotropy and orbital moments", "method": {"name": "r²SCAN with spin–orbit coupling, in the projected form, by second variation, summed by tetrahedra, without the spins' canting", "program": "dft", "known_error": "On 20 ferromagnetic metals in our tests, given their measured structures and orders, it had the measured easy direction for 16 and the anisotropy constant within a factor of two for 10, but another order can reverse its sign. r²SCAN has no unique form for spins that can tilt. On 60 random magnets with small cells, in the DFT code but with smearing, older PAW data and coarser k-meshes, the spin–orbit part in its multicollinear form, which we trust less, differed from the projected form's by a median of 21%, and had the other sign for 6."}, "notes": ["With so heavy an element, second variation can be a third off a self-consistent result.", "The anisotropy is for 0 K, and includes the dipolar energy. We haven't tested the orbital moments against measurements.", "The remaining notes are on the crystal's structure and ground state.", "r²SCAN puts the magnetic metals Cr, Fe and Co too low in energy beside many of their compounds, so one that has been made can seem unstable, most of all where that element is among its competing phases.", "r²SCAN can give a metal moments that are too large, or that the real one lacks, and can choose the wrong order."], "caution": "The crystal's structure or ground state is in some doubt; see the notes after the results.", "values": {"anisotropy_constant_MJ_per_m3": 9.54, "anisotropy_energy_meV_per_magnetic_atom": 1.0, "easy_axis": "b", "hard_axis": "[210]", "direction_is_clear_of_the_k_point_error": true, "orbital_moments_μB": {"spins along b": {"Fe": 0.084, "Ir": 0.003}, "spins along c": {"Fe": 0.101, "Ir": 0.004}}}, "structure": {"cell": {"a": 5.188, "c": 4.31}, "sites": [["Fe", "6h", 0.8323, 0.6646, 0.25], ["Ir", "2c", "1/3", "2/3", 0.25]], "relaxed_in": "r²SCAN", "starting_structure": "a calculated one from the Open Quantum Materials Database"}, "ground_state": {"method": "r²SCAN", "program": "dft", "energy_above_hull_meV_per_atom": 167, "magnetic_order": "antiferromagnetic"}, "notes_on_the_results": {"notes": ["In the calculated order, spins are opposed in 2/3 of the Fe–Fe pairs at 2.58 Å and in none at 2.61 Å. The real crystal's pattern can be another.", "Spin–orbit coupling is added to the collinear state by second variation. In r²SCAN the spin moments within atomic spheres are Fe ±2.92 and ±2.77; Ir ±0.06 μB.", "The easiest direction is b. Spins along c cost 1.00 meV per magnetic atom more, and along [210], the hardest, 1.21. The barrier between the first two is K = 9.54 MJ/m³, to within about 0.16 from the k-points and how they are summed. The order has less symmetry than the crystal, and this is for the domain whose spins are reversed by the shortest step along [110] and kept by that along b.", "In meV per magnetic atom, the energy along c less that along b is made of +0.89 from spin–orbit coupling in second variation with smearing, +0.01 from removing the smearing and +0.10 from the dipolar fields between the atoms (without a sample's shape). Half the change in each element's spin–orbit energy is Fe −0.07, Ir +0.84. That splits what two elements cause together equally between them, and would add up to the first part if second order were exact.", "Orbital moments are means over a site's atoms, projected on orthogonalised (Löwdin) atomic orbitals, in second variation, and positive where parallel to the atom's spin.", "The dipolar part is summed over the spin density of the run without spin–orbit coupling. It leaves out each atom's field on itself, taking an atom to be all the points that lie nearest to it.", "In its projected form, r²SCAN sees the spin density only along the direction that is being tested, so a tilt of the spins away from that direction has no exchange field. Symmetry lets the spins cant when they lie along some of these directions. The projected form leaves out the energy of that canting, which can exceed the whole anisotropy, and reverse its sign.", "The finest k-mesh has 1,728 points. The directions' energies are summed on it by tetrahedra, which have no smearing but converge more slowly with the k-mesh. The density, the spin and orbital moments and the elements' shares have a Gaussian smearing of 0.1 eV. The PAW data and the cutoff, of 627 eV, are the defaults of the DFT code.", "The remaining notes are on the crystal's structure and ground state.", "The crystal lies 167 meV per atom above another structure of this formula, one built by analogy with a form of Fe₃Co, in space group P4/mmm.", "In its magnetic order, a distortion strains the crystal by up to 2.3% and shifts atoms by up to 0.05 Å, which is averaged out in the structure that is given."]}, "run_times": {"this_property": ["r²SCAN single point (16 atoms, 216 k-points, spin-polarised): 33 s on 8 vCPUs (Intel Xeon).", "NumPy and SciPy, dipolar sum over the spin density: 5 s on 8 vCPUs (Intel Xeon).", "r²SCAN single point with force-theorem magnetic anisotropy, continued from the converged state (16 atoms, 216 k-points, 1,728-point k-mesh for the non-self-consistent bands, spin-polarised): 9.5 min on 8 vCPUs (Intel Xeon).", "Together these used 81 vCPU-minutes."]}}